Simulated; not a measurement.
{"formula": "Sc2AsSe", "space_group": "P6_3/mmc", "property": "vacancy", "of": {"defect": "Sc vacancy", "charge": 0}, "method": {"name": "r²SCAN supercell, relaxed in a fixed cell", "program": "dft", "known_error": "In 25 pure metals the vacancy's energy was 0.3 eV from the measured one on average and up to 1.1 eV off; no alloy or metallic compound was checked, and of magnetic compounds only two oxides, whose O vacancies were 0.3 and 0.9 eV too high."}, "notes": ["It is in a supercell of 56 atoms that repeats every 10.2 Å.", "In the compound the chemical potential of Sc is at most its element's, and wherever it is lower, the vacancy costs less by as much."], "values": {"formation_energy_with_its_atom_put_in_its_element_eV": 2.46, "the_same_with_no_atom_moved_eV": 2.64, "element_as": "hcp Sc (space group P6_3/mmc, ferromagnetic in r²SCAN, unlike the real metal; the moments lower that metal by about 40 meV per Sc atom)", "change_of_net_moment_muB": 0.0}, "structure": {"cell": {"a": 3.843, "c": 12.899}, "sites": [["Sc", "4f", "1/3", "2/3", 0.6156], ["As", "2a", 0, 0, 0], ["Se", "2c", "1/3", "2/3", 0.25]], "relaxed_in": "r²SCAN", "starting_structure": "a calculated one from the Alexandria database"}, "ground_state": {"method": "r²SCAN", "program": "dft", "energy_above_hull_meV_per_atom": 0, "magnetic_order": "none"}, "notes_on_the_results": {"notes": ["Relaxing moves the nearest atoms: 3 As by 0.03 Å inwards; 3 Se by 0.06 Å outwards.", "A learned potential (PET-OMat) gave DFT its first guess, and found no other low minimum by pushing the atoms around this vacancy."]}, "run_times": {"this_property": ["The learned potential PET-OMat, relaxations of a supercell with a vacancy (55 atoms, 1 defect position): 36 s on 16 vCPUs (AMD EPYC).", "r²SCAN relaxation in a fixed cell, 2 runs (3×3×3 k-mesh, 4 steps): 36 s (56 atoms) and 1.8 min (55 atoms) on 16 vCPUs.", "r²SCAN single point, 4 runs (55 atoms): from 36 s (3×3×3 k-mesh) to 2.7 min (180 k-points) on 16 vCPUs (Intel Xeon), summing to 7.0 min.", "r²SCAN single point, 2 runs (8 atoms): 5 s (189 k-points) and 14 s (1,260 k-points) on 4 vCPUs (AMD EPYC).", "Together these used 2.7 vCPU-hours.", "Its runs, timed or not, include those on the perfect crystal, but not any shared ones behind its element's energy."]}}